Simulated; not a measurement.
{"formula": "ZnC4N2S4O8F12", "space_group": "P2_1/c", "property": "orbital make-up of the electronic states", "method": {"name": "r²SCAN+rVV10, with Löwdin's projections of the states", "program": "our DFT code", "known_error": "In our tests on 61 crystals, our DFT code and VASP agreed within 0.05 eV on a centre and 1 point on a share nine times in ten, but another choice of orbitals often changes a share by 10 to 60% of itself, and typically moves a centre by 0.1 eV, or by 0.3 for an early metal's d and 0.7 for a metal's p."}, "notes": ["Our DFT code projects the states on free atoms' orbitals, made orthogonal by Löwdin's method, and our own script averages over energy, so counts and shares are approximate.", "A shell's centre is the mean energy of the middle 80% of its filled states, over all its element's atoms, and its marks are the means around their 10% and 90% points. Its count includes its share of the bonds, so a formally empty shell has one too.", "In our tests against measurement (in arXiv:1505.05245 and arXiv:2007.11150), r²SCAN put the d states of Zn and Cd 1.6 to 3.2 eV too high.", "Energies are from the valence-band top, and states are counted down to −12 eV, or −17 for Zn 3d. A shell may have gaps between its marks, so its centre is a mean and needn't be a level. Weight in a distant band can pull a mark far out, and the centre too.", "The shares of the highest filled and the lowest empty state are means over any states that are degenerate with them. Those within 0.3 eV can differ, since a flatter band nearby can outweigh that state.", "The remaining notes are on the crystal's structure and ground state.", "The gap in r²SCAN+rVV10 is typically 20 to 30% too narrow, by our tests."], "caution": "Some of these results are doubtful; see the notes after them.", "structure": {"cell": {"a": 11.306, "b": 5.009, "c": 15.969, "beta": 122.28}, "sites": [["Zn", "2a", 0, 0, 0], ["C", "4e", 0.1792, 0.0479, 0.7772], ["C", "4e", 0.3976, 0.0951, 0.5561], ["N", "4e", 0.2795, 0.0868, 0.6619], ["S", "4e", 0.14, 0.4973, 0.1494], ["S", "4e", 0.3096, 0.1989, 0.1033], ["O", "4e", 0.0182, 0.1706, 0.5862], ["O", "4e", 0.1128, 0.7176, 0.6326], ["O", "4e", 0.1817, 0.11, 0.0121], ["O", "4e", 0.4078, 0.0014, 0.1656], ["F", "4e", 0.0693, -0.0273, 0.7805], ["F", "4e", 0.2065, 0.1966, 0.3017], ["F", "4e", 0.2888, 0.6, 0.3386], ["F", "4e", 0.312, 0.595, 0.9967], ["F", "4e", 0.4306, 0.2438, 0.005], ["F", "4e", 0.5126, 0.511, 0.1306]], "relaxed_in": "r²SCAN+rVV10", "starting_structure": "a measured one from the Crystallography Open Database"}, "values": {"filled_shells": {"Zn 3d": {"electrons_per_atom": 10.0, "centre_eV": -3.87, "lower_mark_eV": -5.6, "upper_mark_eV": -2.0}, "C 2p": {"electrons_per_atom": 1.5, "centre_eV": -7.81, "lower_mark_eV": -9.7, "upper_mark_eV": -1.9}, "N 2p": {"electrons_per_atom": 4.0, "centre_eV": -2.22, "lower_mark_eV": -8.5, "upper_mark_eV": -0.1}, "S 3p": {"electrons_per_atom": 1.7, "centre_eV": -6.64, "lower_mark_eV": -10.7, "upper_mark_eV": -3.1}, "O 2p": {"electrons_per_atom": 4.8, "centre_eV": -2.93, "lower_mark_eV": -6.9, "upper_mark_eV": -0.6}, "F 2p": {"electrons_per_atom": 5.3, "centre_eV": -5.03, "lower_mark_eV": -8.9, "upper_mark_eV": -2.9}}, "shares_within_0.3_eV_of_the_valence_band_top_percent": {"O 2p": 46, "N 2p": 36, "F 2p": 5, "C 2p": 3, "Zn 3d": 2, "S 3p": 1, "the rest": 6}, "shares_within_0.3_eV_of_the_conduction_band_bottom_percent": {"S 3p": 21, "O 2p": 8, "C 2p": 7, "F 2p": 4, "the rest": 59}, "shares_of_the_highest_filled_state_percent": {"O 2p": 42, "N 2p": 32, "F 2p": 8, "C 2p": 6, "Zn 3d": 4, "the rest": 7}, "shares_of_the_lowest_empty_state_percent": {"S 3p": 16, "O 2p": 10, "C 2p": 6, "F 2p": 3, "the rest": 64}}, "ground_state": {"method": "r²SCAN+rVV10", "program": "our DFT code", "energy_above_hull_meV_per_atom": 233, "magnetic_order": "none"}, "notes_on_the_results": {"notes": ["What a shell has below the lowest energy that is counted, as in the 2s bands of N, O and F, is left out, so its count can be short. That limit may run through a band here, so the marks and centres of S 3p may depend on it.", "The rest of the states lies in shells that aren't named, such as most elements' outer s, or in no orbital, as between the atoms. At the conduction-band bottom it is so large that the named shells are a poor description. Most metals' empty p shells aren't projected on, so their neighbours' counts and shares take in part of that weight.", "The remaining notes are on the crystal's structure and ground state.", "The crystal's relaxation moved far from the starting structure.", "Its volume ends 8% smaller than in the measured structure from which it began. The calculation leaves out thermal and zero-point expansion."]}, "run_times": {"this_property": ["Our DFT code, r²SCAN+rVV10 single point with density of states (62 atoms, 45 k-points, 220-point k-mesh for the density of states): 4.5 min on 16 vCPUs (AMD EPYC)."]}}